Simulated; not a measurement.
{"material": "amorphous As₃₇Se₃₄Te₂₉", "nominal_atomic_percent": {"As": 37.0, "Se": 34.0, "Te": 29.0}, "how_its_cells_were_made": "A learned potential (a NEP) cooled 6 melts of about 100 atoms (starting temperature 1200 K) at 0.7 K/ps, under 0.3 GPa, and another, PET-MAD, annealed them. VASP, in r²SCAN+rVV10 without spin, then relaxed each glass's atoms and volume at 0 K. The melts were cooled under a load, which was chosen to bring six trial glasses near their measured densities. So fast a quench leaves more disorder than a real glass has, and the composition may really crystallise or unmix.", "cell": "Number 6 of 6. One cell's values scatter about the glass's.", "atoms_in_the_cell": {"As": 38, "Se": 35, "Te": 30}, "structure": {"method": "A learned potential's quench, last relaxed in r²SCAN+rVV10 by our DFT code.", "cubic_cell_side_angstrom": 14.754, "positions_angstrom": {"As": [[8.6, 0.2, 7.41], [9.82, 11.46, 13.31], [7.15, 6.15, 12.99], [6.4, 3.48, 0.88], [3.35, 8.65, 9.7], [6.28, 14.71, 14.61], [11.56, 9.76, 3.78], [1.8, 11.29, 0.14], [6.06, 7.53, 2.8], [6.22, 13.14, 2.88], [13.44, 12.05, 12.41], [7.4, 2.82, 4.91], [6.63, 6.52, 9.65], [11.32, 1.76, 4.72], [6.95, 1.22, 10.23], [2.8, 2.5, 7.12], [7.88, 6.74, 6.23], [11.69, 9.81, 8.3], [1.18, 3.47, 10.63], [2.21, 4.61, 12.64], [9.7, 2.97, 2.33], [11.47, 7.7, 5.23], [12.09, 4.39, 10.53], [0.39, 10.58, 8.3], [14.12, 0.96, 12.52], [2.65, 3.5, 1.36], [5.72, 9.53, 7.05], [4.62, 1.51, 2.94], [10.72, 12.56, 2.08], [5.3, 10.99, 3.81], [7.2, 9.81, 11.96], [12.36, 7.66, 1.42], [0.11, 4.68, 7.33], [13.4, 10.36, 6.54], [10.68, 1.91, 12.94], [5.54, 13.71, 12.48], [13.6, 0.53, 2.36], [14.11, 13.78, 14.1]], "Se": [[0.72, 6.4, 13.07], [9.91, 10.64, 5.27], [12.03, 10.88, 14.04], [4.53, 13.64, 1.21], [2.18, 1.62, 2.8], [9.2, 1.55, 9.36], [4.43, 6.78, 8.65], [0.37, 2.3, 7.61], [8.71, 3.63, 0.2], [2.33, 4.72, 6.33], [6.27, 4.73, 11.24], [1.6, 2.71, 14.07], [6.31, 11.6, 5.94], [8.83, 12.42, 0.54], [5.66, 8.03, 12.53], [5.54, 5.51, 14.67], [8.71, 4.61, 3.92], [6.25, 0.32, 8.07], [9.99, 3.79, 11.58], [5.72, 7.03, 5.18], [1.75, 13.58, 14.19], [7.7, 14.09, 11.55], [12.0, 0.51, 11.42], [13.43, 2.44, 3.76], [7.91, 8.73, 7.63], [10.34, 8.91, 1.89], [3.74, 8.18, 2.82], [13.73, 8.02, 6.02], [5.4, 2.08, 13.92], [5.31, 14.67, 4.62], [7.05, 9.74, 2.73], [8.97, 9.21, 13.57], [8.05, 1.35, 3.05], [7.23, 5.04, 7.87], [0.56, 5.53, 9.59]], "Te": [[2.23, 7.15, 0.83], [10.15, 7.79, 10.99], [12.17, 2.57, 8.48], [11.11, 6.17, 8.89], [12.94, 2.79, 14.06], [5.64, 11.27, 13.5], [10.78, 3.75, 6.38], [0.6, 10.32, 12.74], [14.45, 11.15, 1.77], [9.3, 12.95, 4.25], [0.93, 5.24, 2.29], [13.64, 9.15, 9.93], [12.06, 5.93, 3.42], [2.55, 12.77, 4.45], [2.37, 12.89, 10.45], [5.24, 10.56, 9.45], [4.94, 3.66, 4.41], [2.12, 8.85, 7.38], [13.26, 13.34, 4.16], [11.29, 12.18, 9.37], [3.55, 2.82, 9.63], [11.26, 5.97, 14.54], [0.08, 14.08, 9.76], [1.08, 13.82, 6.69], [3.35, 12.73, 7.86], [12.15, 14.67, 6.39], [1.22, 10.42, 3.95], [8.74, 12.47, 8.35], [12.6, 6.97, 12.37], [11.19, 0.25, 1.21]]}}, "density": {"method": "The volume that VASP's r²SCAN+rVV10 gave after the learned potential's quench.", "known_error": "It was about 4% under the measured density in 32 chalcogenide glasses and films.", "g_per_cm3": 4.88}, "thermal_conductivity": {"method": "Calculated by the harmonic theory of Allen and Feldman, in r²SCAN+rVV10 without spin, by our plane-wave PAW DFT code. That relaxed the cell's atoms again at its volume, to 0.003 eV/Å, and found its force constants by perturbation theory, at 300 eV and Γ. They were interpolated to 4×4×4 wavevectors. The long-ranged forces of the Born charges are left out in this cell, where the filled and empty levels at that k-point, which may be a defect's, lie within 0.5 eV, and the levels there are smeared by 0.05 eV. A mode's diffusivity sums its couplings to the others by the heat flux, and we gave that sum's delta function a Gaussian's standard deviation of 0.32 meV, which is four spacings of the lower half of the modes. The modes have Bose–Einstein statistics, and the structure is frozen at every temperature. Anharmonicity, the long free paths of sound waves, any electrons' heat and a film's interfaces are left out.", "known_error": "It usually reads low, and it failed its check on changes. For about 35 chalcogenide glasses and films at room temperature, it gave a median of about 0.75 of the measured value, and 0.6 to 1.15 for eight in ten. Most bulk selenides read about 0.7, as did Ge₂Sb₂Te₅, the best-measured film, while one laboratory's films and two Te-rich glasses mostly read high. It followed the changes among bulk Ge–Ga–Se glasses, but among like tellurides it did worse than assuming none. Other temperatures are unchecked, and many such glasses soften or crystallise below 600 K.", "at_300_k_w_per_m_k": 0.131, "along_x_y_and_z_at_300_k_w_per_m_k": [0.119, 0.13, 0.144], "by_temperature_w_per_m_k": {"100 K": 0.122, "150 K": 0.127, "200 K": 0.129, "250 K": 0.131, "300 K": 0.131, "400 K": 0.132, "500 K": 0.132, "600 K": 0.132}}, "run_times": ["r²SCAN+rVV10 relaxation, perturbation theory and Allen–Feldman sums in our DFT code (103 atoms): 2,649 s on 16 vCPUs (AMD EPYC)."]}